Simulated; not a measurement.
{"formula": "Y4AsPS2", "space_group": "P2/m", "property": "plasma frequency and Fermi velocity", "method": {"name": "r²SCAN", "program": "The DFT code and BoltzTraP2 26.3.1", "known_error": "In our tests on 28 metals, its plasma frequencies missed the measured ones by 13% in the median and were mostly too high, most of all in the magnets Fe and FeSn, at 1.7 and 2.6 times the measured."}, "notes": ["BoltzTraP2 interpolated the bands from 2358 irreducible k-points. The sums over the Fermi surface are at 300 K, without spin–orbit coupling. The plasma frequency is Drude's, unscreened. All electrons are taken to have one mean free path λ, which isn't calculated. Correlations that make electrons heavier are left out."], "structure": {"cell": {"a": 6.894, "b": 3.996, "c": 6.933, "beta": 109.5}, "sites": [["Y", "2m", 0.2439, 0, 0.7432], ["Y", "2n", 0.2473, 0.5, 0.254], ["As", "1a", 0, 0, 0], ["P", "1f", 0, 0.5, 0.5], ["S", "1e", 0.5, 0.5, 0], ["S", "1g", 0.5, 0, 0.5]], "relaxed_in": "r²SCAN", "starting_structure": "a calculated one from the Alexandria database"}, "values": {"plasma_frequency_eV": 4.76, "rms_fermi_velocity_1e5_m_per_s": 8.0, "resistivity_times_mean_free_path_1e-16_ohm_m2": 18.1, "lowest_plasma_frequency_eV": 4.62, "highest_plasma_frequency_eV": 4.86, "resistivity_times_mean_free_path_along_best_axis_1e-16_ohm_m2": 17.2, "resistivity_times_mean_free_path_along_worst_axis_1e-16_ohm_m2": 19.1}, "ground_state": {"method": "r²SCAN", "program": "dft", "energy_above_hull_meV_per_atom": 7, "magnetic_order": "none"}, "notes_on_the_results": {"notes": ["The plasma frequency is 4.86 eV at 4° from the normal to the bc plane, 4.79 at 4° from c and 4.62 along b, with a root mean square of 4.76. On their own k-mesh, these sums have 0.30 states per eV and atom at the Fermi level.", "The resistivity times λ is 17.2 × 10⁻¹⁶ Ω m² at 16° from the normal to the bc plane, 17.9 at 16° from c and 19.1 along b, with a harmonic mean of 18.1."]}, "run_times": {"this_property": ["r²SCAN single point with band energies, 7 runs (8 atoms, 250 k-points): from 10 s (bands at 113 k-points) to 43 s (bands at 2,358 k-points) on 16 vCPUs (AMD EPYC), summing to 1.9 min.", "BoltzTraP2, band interpolation and Boltzmann transport, 4 runs (8 atoms, 4 bands): from 8 s (113 irreducible k-points) to 39 s (2,358 irreducible k-points) on 4 vCPUs (AMD EPYC), summing to 67 s.", "Together these used 35 vCPU-minutes."]}}